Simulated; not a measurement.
{"series": "Loss of Me from GeMeₙ as a radical, in the gas", "what_changes": "the number of ligands, n", "about": "These values are gathered from the members' own records, and the series may have further members that aren't given here. A pair of members is compared in the methods that have both. The methods disagree on it if two put it in opposite orders, each by more than any stated margin, and it's otherwise too close to tell if one is within that margin. Signs are counted likewise. A percentage is null where the mean size is within the margin. Agreement between methods doesn't show that they're right.", "quantities": [{"quantity": "the reaction's enthalpy at 298 K, in kJ/mol", "methods_and_checks": ["Single points, in Gaussian bases, on PBE0-D3(BJ) structures, with shared vibrational and spin–orbit terms. CCSD(T) is in a triple-zeta basis, with MP2's correction to quadruple zeta. A member may never have been made. The check that follows covers only the members that are marked as within it. On 36 measured main-group bond enthalpies (nearly all to H, halogens or alkyls, and none of them to Ga or In), ωB97M-V is off by a mean of 10 kJ/mol (3.1%), and passes the marks that were set beforehand."], "members": [{"member": "GeMe4", "note": "It's within the check.", "ωB97M-V": 337.6, "PBE0-D3(BJ)": 328.8, "r²SCAN-D4": 312.0, "ωB97M(2)": 344.4, "CCSD(T)": 340.0}, {"member": "GeMe3", "note": "It's within the check. In PBE0-D3(BJ), GeMe2 keeps 1 stray imaginary mode, of up to 72i cm⁻¹, which pushing the atoms that way didn't remove.", "ωB97M-V": 201.5, "PBE0-D3(BJ)": 212.0, "r²SCAN-D4": 205.4, "ωB97M(2)": 208.2, "CCSD(T)": 199.9}, {"member": "GeMe2", "note": "It's within the check. In PBE0-D3(BJ), GeMe2 keeps 1 stray imaginary mode, of up to 72i cm⁻¹, which pushing the atoms that way didn't remove.", "ωB97M-V": 266.8, "PBE0-D3(BJ)": 261.7, "r²SCAN-D4": 248.3, "ωB97M(2)": 271.7, "CCSD(T)": 265.2}, {"member": "GeMe", "note": "It's within the check.", "ωB97M-V": 251.9, "PBE0-D3(BJ)": 250.7, "r²SCAN-D4": 241.0, "ωB97M(2)": 253.2, "CCSD(T)": 245.6}], "agreement": {"margin": 4.0, "all methods": {"on_each_member's_sign": {"agree": 4, "disagree": 0}, "on_each_pair's_order": {"agree": 6, "disagree": 0}}, "PBE0-D3(BJ) against ωB97M-V": {"on_each_member's_sign": {"agree": 4, "disagree": 0}, "on_each_pair's_order": {"agree": 6, "disagree": 0}, "mean_difference": -1.15, "mean_absolute_difference_as_percent_of_the_mean_size": 2.4, "mean_absolute_difference_in_changes_between_members_as_percent_of_their_mean_size": 14.6}, "r²SCAN-D4 against ωB97M-V": {"on_each_member's_sign": {"agree": 4, "disagree": 0}, "on_each_pair's_order": {"agree": 6, "disagree": 0}, "mean_difference": -12.8, "mean_absolute_difference_as_percent_of_the_mean_size": 5.6, "mean_absolute_difference_in_changes_between_members_as_percent_of_their_mean_size": 22.7}, "ωB97M(2) against ωB97M-V": {"on_each_member's_sign": {"agree": 4, "disagree": 0}, "on_each_pair's_order": {"agree": 6, "disagree": 0}, "mean_difference": 4.92, "mean_absolute_difference_as_percent_of_the_mean_size": 1.9, "mean_absolute_difference_in_changes_between_members_as_percent_of_their_mean_size": 4.3}, "CCSD(T) against ωB97M-V": {"on_each_member's_sign": {"agree": 4, "disagree": 0}, "on_each_pair's_order": {"agree": 6, "disagree": 0}, "mean_difference": -1.78, "mean_absolute_difference_as_percent_of_the_mean_size": 1.1, "mean_absolute_difference_in_changes_between_members_as_percent_of_their_mean_size": 6.2}}}, {"quantity": "the length of the bond that breaks, in Å", "methods_and_checks": ["Relaxed in PBE0-D3(BJ), in the DFT code. On 33 measured gas-phase bond lengths, PBE0-D3(BJ) is off by a mean of 0.009 Å (0.5%), and passes the marks that were set beforehand."], "members": [{"member": "GeMe4", "PBE0-D3(BJ)": 1.952}, {"member": "GeMe3", "PBE0-D3(BJ)": 1.962}, {"member": "GeMe2", "PBE0-D3(BJ)": 1.991}, {"member": "GeMe", "PBE0-D3(BJ)": 1.985}]}]}